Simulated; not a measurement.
{"series": "Core levels after adsorption of HNMe2 on bare HfO₂", "what_changes": "its form and face", "about": "These values are gathered from the members' own records, and the series may have further members that aren't given here. A pair of members is compared in the methods that have both. The methods disagree on it if two put it in opposite orders, each by more than any stated margin, and it's otherwise too close to tell if one is within that margin. Signs are counted likewise. A percentage is null where the mean size is within the margin. Agreement between methods doesn't show that they're right.", "quantities": [{"quantity": "N 1s binding energy from the clean face's vacuum level, in eV", "methods_and_checks": ["Plane-wave PAW DFT in VASP 6.6.1, as the difference of total energies with and without a core hole, corrected on a surface for the hole's periodic images. Each functional takes the same structure, which r²SCAN+rVV10 in our DFT code relaxed, mostly from a learned potential's proposal. Each element's binding energies are tied to one measured line, so the functionals' agreement on their size shows little, and it's their changes between members that test them. The runs have a frozen core, and on our test molecules r²SCAN's 2p shifts of Al, Si, P and S were on average 6 to 7% larger than all-electron PySCF's, by up to 0.6 eV, and some metals' were off by as large a share or more. A small shift whose initial- and final-state parts nearly cancel can be off by a larger one. A member with unlike atoms of an element gives the sort that its note names. Unless the quantity names an element, that atom can be of another element from one member to the next, as the one that binds comes first. Outside metals each face has its own zero, its vacuum level, so a change of binding energy between faces includes that of their potentials, and spectra wouldn't show it as it stands. Members can differ in their site and coverage, and their own records have the known errors."], "members": [{"member": "bare monoclinic HfO₂(-111)", "note": "1s of N in HNMe2, bonded to H and 2 C, and to Hf of the surface; its sort is unchecked against measurements", "r²SCAN": 405.26, "HSE06": 405.33, "PBEsol": 405.32}, {"member": "bare monoclinic HfO₂(001)", "note": "1s of N in HNMe2, bonded to H and 2 C, and to Hf of the surface; its sort is unchecked against measurements", "r²SCAN": 405.86, "HSE06": 405.96, "PBEsol": 405.91}], "agreement": {"margin": 0.1, "all methods": {"on_each_member's_sign": {"agree": 2, "disagree": 0}, "on_each_pair's_order": {"agree": 1, "disagree": 0}}, "HSE06 against r²SCAN": {"on_each_member's_sign": {"agree": 2, "disagree": 0}, "on_each_pair's_order": {"agree": 1, "disagree": 0}, "mean_difference": 0.085, "mean_absolute_difference_as_percent_of_the_mean_size": 0.0, "mean_absolute_difference_in_changes_between_members_as_percent_of_their_mean_size": 5.0}, "PBEsol against r²SCAN": {"on_each_member's_sign": {"agree": 2, "disagree": 0}, "on_each_pair's_order": {"agree": 1, "disagree": 0}, "mean_difference": 0.055, "mean_absolute_difference_as_percent_of_the_mean_size": 0.0, "mean_absolute_difference_in_changes_between_members_as_percent_of_their_mean_size": 1.7}}}, {"quantity": "shift from free HNMe2's N bonded to H and 2 C, in eV", "methods_and_checks": ["Plane-wave PAW DFT in VASP 6.6.1, as the difference of total energies with and without a core hole, corrected on a surface for the hole's periodic images. Each functional takes the same structure, which r²SCAN+rVV10 in our DFT code relaxed, mostly from a learned potential's proposal. Each element's binding energies are tied to one measured line, so the functionals' agreement on their size shows little, and it's their changes between members that test them. The runs have a frozen core, and on our test molecules r²SCAN's 2p shifts of Al, Si, P and S were on average 6 to 7% larger than all-electron PySCF's, by up to 0.6 eV, and some metals' were off by as large a share or more. A small shift whose initial- and final-state parts nearly cancel can be off by a larger one. A member with unlike atoms of an element gives the sort that its note names. Unless the quantity names an element, that atom can be of another element from one member to the next, as the one that binds comes first. Outside metals each face has its own zero, its vacuum level, so a change of binding energy between faces includes that of their potentials, and spectra wouldn't show it as it stands. Members can differ in their site and coverage, and their own records have the known errors."], "members": [{"member": "bare monoclinic HfO₂(-111)", "note": "1s of N in HNMe2, bonded to H and 2 C, and to Hf of the surface; counted from free HNMe2's N bonded to H and 2 C; its sort is unchecked against measurements", "r²SCAN": 0.4, "HSE06": 0.46, "PBEsol": 0.35}, {"member": "bare monoclinic HfO₂(001)", "note": "1s of N in HNMe2, bonded to H and 2 C, and to Hf of the surface; counted from free HNMe2's N bonded to H and 2 C; its sort is unchecked against measurements", "r²SCAN": 1.0, "HSE06": 1.08, "PBEsol": 0.95}], "agreement": {"margin": 0.1, "all methods": {"on_each_member's_sign": {"agree": 2, "disagree": 0}, "on_each_pair's_order": {"agree": 1, "disagree": 0}}, "HSE06 against r²SCAN": {"on_each_member's_sign": {"agree": 2, "disagree": 0}, "on_each_pair's_order": {"agree": 1, "disagree": 0}, "mean_difference": 0.07, "mean_absolute_difference_as_percent_of_the_mean_size": 10.0, "mean_absolute_difference_in_changes_between_members_as_percent_of_their_mean_size": 3.3}, "PBEsol against r²SCAN": {"on_each_member's_sign": {"agree": 2, "disagree": 0}, "on_each_pair's_order": {"agree": 1, "disagree": 0}, "mean_difference": -0.05, "mean_absolute_difference_as_percent_of_the_mean_size": 7.1, "mean_absolute_difference_in_changes_between_members_as_percent_of_their_mean_size": 0.0}}}, {"quantity": "C 1s binding energy from the clean face's vacuum level, in eV", "methods_and_checks": ["Plane-wave PAW DFT in VASP 6.6.1, as the difference of total energies with and without a core hole, corrected on a surface for the hole's periodic images. Each functional takes the same structure, which r²SCAN+rVV10 in our DFT code relaxed, mostly from a learned potential's proposal. Each element's binding energies are tied to one measured line, so the functionals' agreement on their size shows little, and it's their changes between members that test them. The runs have a frozen core, and on our test molecules r²SCAN's 2p shifts of Al, Si, P and S were on average 6 to 7% larger than all-electron PySCF's, by up to 0.6 eV, and some metals' were off by as large a share or more. A small shift whose initial- and final-state parts nearly cancel can be off by a larger one. A member with unlike atoms of an element gives the sort that its note names. Unless the quantity names an element, that atom can be of another element from one member to the next, as the one that binds comes first. Outside metals each face has its own zero, its vacuum level, so a change of binding energy between faces includes that of their potentials, and spectra wouldn't show it as it stands. Members can differ in their site and coverage, and their own records have the known errors."], "members": [{"member": "bare monoclinic HfO₂(-111)", "note": "1s of C in HNMe2, bonded to 3 H and N; its sort is unchecked against measurements", "r²SCAN": 291.32, "HSE06": 291.36, "PBEsol": 291.26}, {"member": "bare monoclinic HfO₂(001)", "note": "1s of C in HNMe2, bonded to 3 H and N; its sort is unchecked against measurements", "r²SCAN": 291.55, "HSE06": 291.59, "PBEsol": 291.47}], "agreement": {"margin": 0.1, "all methods": {"on_each_member's_sign": {"agree": 2, "disagree": 0}, "on_each_pair's_order": {"agree": 1, "disagree": 0}}, "HSE06 against r²SCAN": {"on_each_member's_sign": {"agree": 2, "disagree": 0}, "on_each_pair's_order": {"agree": 1, "disagree": 0}, "mean_difference": 0.04, "mean_absolute_difference_as_percent_of_the_mean_size": 0.0, "mean_absolute_difference_in_changes_between_members_as_percent_of_their_mean_size": 0.0}, "PBEsol against r²SCAN": {"on_each_member's_sign": {"agree": 2, "disagree": 0}, "on_each_pair's_order": {"agree": 1, "disagree": 0}, "mean_difference": -0.07, "mean_absolute_difference_as_percent_of_the_mean_size": 0.0, "mean_absolute_difference_in_changes_between_members_as_percent_of_their_mean_size": 8.7}}}, {"quantity": "shift from free HNMe2's C bonded to 3 H and N, in eV", "methods_and_checks": ["Plane-wave PAW DFT in VASP 6.6.1, as the difference of total energies with and without a core hole, corrected on a surface for the hole's periodic images. Each functional takes the same structure, which r²SCAN+rVV10 in our DFT code relaxed, mostly from a learned potential's proposal. Each element's binding energies are tied to one measured line, so the functionals' agreement on their size shows little, and it's their changes between members that test them. The runs have a frozen core, and on our test molecules r²SCAN's 2p shifts of Al, Si, P and S were on average 6 to 7% larger than all-electron PySCF's, by up to 0.6 eV, and some metals' were off by as large a share or more. A small shift whose initial- and final-state parts nearly cancel can be off by a larger one. A member with unlike atoms of an element gives the sort that its note names. Unless the quantity names an element, that atom can be of another element from one member to the next, as the one that binds comes first. Outside metals each face has its own zero, its vacuum level, so a change of binding energy between faces includes that of their potentials, and spectra wouldn't show it as it stands. Members can differ in their site and coverage, and their own records have the known errors."], "members": [{"member": "bare monoclinic HfO₂(-111)", "note": "1s of C in HNMe2, bonded to 3 H and N; counted from free HNMe2's C bonded to 3 H and N; its sort is unchecked against measurements", "r²SCAN": -0.08, "HSE06": -0.06, "PBEsol": -0.15}, {"member": "bare monoclinic HfO₂(001)", "note": "1s of C in HNMe2, bonded to 3 H and N; counted from free HNMe2's C bonded to 3 H and N; its sort is unchecked against measurements", "r²SCAN": 0.14, "HSE06": 0.18, "PBEsol": 0.06}], "agreement": {"margin": 0.1, "all methods": {"on_each_member's_sign": {"agree": 0, "disagree": 0, "too_close_to_tell": 2}, "on_each_pair's_order": {"agree": 1, "disagree": 0}}, "HSE06 against r²SCAN": {"on_each_member's_sign": {"agree": 1, "disagree": 0, "too_close_to_tell": 1}, "on_each_pair's_order": {"agree": 1, "disagree": 0}, "mean_difference": 0.03, "mean_absolute_difference_as_percent_of_the_mean_size": 27.3, "mean_absolute_difference_in_changes_between_members_as_percent_of_their_mean_size": 9.1}, "PBEsol against r²SCAN": {"on_each_member's_sign": {"agree": 0, "disagree": 0, "too_close_to_tell": 2}, "on_each_pair's_order": {"agree": 1, "disagree": 0}, "mean_difference": -0.075, "mean_absolute_difference_as_percent_of_the_mean_size": 68.2, "mean_absolute_difference_in_changes_between_members_as_percent_of_their_mean_size": 4.5}}}, {"quantity": "shift from the substrate's own line, of a surface atom that the species has changed, in eV", "methods_and_checks": ["Plane-wave PAW DFT in VASP 6.6.1, as the difference of total energies with and without a core hole, corrected on a surface for the hole's periodic images. Each functional takes the same structure, which r²SCAN+rVV10 in our DFT code relaxed, mostly from a learned potential's proposal. Each element's binding energies are tied to one measured line, so the functionals' agreement on their size shows little, and it's their changes between members that test them. The runs have a frozen core, and on our test molecules r²SCAN's 2p shifts of Al, Si, P and S were on average 6 to 7% larger than all-electron PySCF's, by up to 0.6 eV, and some metals' were off by as large a share or more. A small shift whose initial- and final-state parts nearly cancel can be off by a larger one. A member with unlike atoms of an element gives the sort that its note names. Unless the quantity names an element, that atom can be of another element from one member to the next, as the one that binds comes first. Outside metals each face has its own zero, its vacuum level, so a change of binding energy between faces includes that of their potentials, and spectra wouldn't show it as it stands. Members can differ in their site and coverage, and their own records have the known errors."], "members": [{"member": "bare monoclinic HfO₂(-111)", "note": "4f7/2 of surface Hf bonded to 6 O, and to N of the species; its sort is unchecked against measurements", "r²SCAN": 0.17, "HSE06": 0.2, "PBEsol": 0.16}, {"member": "bare monoclinic HfO₂(001)", "note": "4f7/2 of surface Hf bonded to 5 O, and to N of the species; its sort is unchecked against measurements", "r²SCAN": -0.01, "HSE06": 0.0, "PBEsol": 0.0}], "agreement": {"margin": 0.1, "all methods": {"on_each_member's_sign": {"agree": 1, "disagree": 0, "too_close_to_tell": 1}, "on_each_pair's_order": {"agree": 1, "disagree": 0}}, "HSE06 against r²SCAN": {"on_each_member's_sign": {"agree": 1, "disagree": 0, "too_close_to_tell": 1}, "on_each_pair's_order": {"agree": 1, "disagree": 0}, "mean_difference": 0.02, "mean_absolute_difference_as_percent_of_the_mean_size": null, "mean_absolute_difference_in_changes_between_members_as_percent_of_their_mean_size": 11.1}, "PBEsol against r²SCAN": {"on_each_member's_sign": {"agree": 1, "disagree": 0, "too_close_to_tell": 1}, "on_each_pair's_order": {"agree": 1, "disagree": 0}, "mean_difference": 0.0, "mean_absolute_difference_as_percent_of_the_mean_size": null, "mean_absolute_difference_in_changes_between_members_as_percent_of_their_mean_size": 11.1}}}]}